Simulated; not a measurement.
{"formula": "Sc3IrGe3", "space_group": "Pnma", "property": "electric field gradients and quadrupole couplings", "method": {"name": "r²SCAN", "program": "dft", "known_error": "These runs use's own PAW data, which differ from the ground state's."}, "notes": ["The gradients are for atoms at rest. Vzz is the tensor's principal value of largest size. A coupling is the size of eQVzz/h, for the isotope's tabulated quadrupole moment Q (Stone, IAEA, INDC(NDS)-0833, 2021). A site's number counts its element's sites in the structure's order.", "Spin–orbit coupling is left out, which can move the gradients at and beside Ir. In our tests it moved some heavy elements' by next to nothing, and Bi's in Bi₂Se₃ by over half."], "caution": "Some of these results are doubtful; see the notes after them.", "structure": {"cell": {"a": 11.85, "b": 4.094, "c": 10.397}, "sites": [["Sc", "4c", 0.0168, 0.25, 0.1226], ["Sc", "4c", 0.103, 0.25, 0.4195], ["Sc", "4c", 0.2981, 0.25, 0.1596], ["Ir", "4c", 0.1679, 0.25, 0.8885], ["Ge", "4c", 0.0477, 0.25, 0.6834], ["Ge", "4c", 0.3201, 0.25, 0.5147], ["Ge", "4c", 0.3402, 0.25, 0.755]], "relaxed_in": "r²SCAN", "starting_structure": "a guess, made by putting other elements into another crystal's structure, and relaxing or resizing it with learned potentials"}, "values": {"sites": {"Sc1": {"Vzz_1e21_V_per_m2": -1.27, "asymmetry": 0.39, "isotope": "45Sc", "quadrupole_coupling_size_MHz": 6.77, "highest_NQR_line_MHz": 1.43}, "Sc2": {"Vzz_1e21_V_per_m2": -2.2, "asymmetry": 0.76, "isotope": "45Sc", "quadrupole_coupling_size_MHz": 11.7, "highest_NQR_line_MHz": 2.35}, "Sc3": {"Vzz_1e21_V_per_m2": -0.76, "asymmetry": 0.94, "isotope": "45Sc", "quadrupole_coupling_size_MHz": 4.07, "highest_NQR_line_MHz": 0.788}, "Ir": {"Vzz_1e21_V_per_m2": -6.0, "asymmetry": 0.45, "Vzz_axis": "along b", "isotope": "191Ir", "quadrupole_coupling_size_MHz": 118, "highest_NQR_line_MHz": 61.1}, "Ge1": {"Vzz_1e21_V_per_m2": 9.18, "asymmetry": 0.32, "isotope": "73Ge", "quadrupole_coupling_size_MHz": 43.5, "highest_NQR_line_MHz": 7.19}, "Ge2": {"Vzz_1e21_V_per_m2": 8.24, "asymmetry": 0.32, "isotope": "73Ge", "quadrupole_coupling_size_MHz": 39.0, "highest_NQR_line_MHz": 6.45}, "Ge3": {"Vzz_1e21_V_per_m2": -8.28, "asymmetry": 0.87, "isotope": "73Ge", "quadrupole_coupling_size_MHz": 39.3, "highest_NQR_line_MHz": 6.12}}}, "ground_state": {"method": "r²SCAN", "program": "dft", "energy_above_hull_meV_per_atom": 20, "magnetic_order": "none"}, "notes_on_the_results": {"notes": ["By Löwdin's projections in the DFT code, Ir's d orbitals hold 8.11 electrons, and dxy + dx²−y² − (dxz + dyz)/2 − dz² is −0.07, with z along the axis of Vzz. These counts move charge from anions to cations, so they compare only between sites with like neighbours, and to about 0.03 electron. A positive imbalance makes Vzz more positive, but uneven p orbitals, which aren't counted, often outweigh it.", "The gradient at Ir is less sure than the known error says.", "At Sc1, Sc2, Sc3, Ge1, Ge2 and Ge3, a coarser mesh of k-points may change the gradient by up to a quarter, or by 0.04 × 10²¹ V/m² where it is small.", "Where the asymmetry is near 1, Vzz's sign and axis say little."]}, "run_times": {"this_property": ["r²SCAN single point with electric field gradients (28 atoms, 216 k-points): 5.5 min on 4 vCPUs (Intel Xeon).", "r²SCAN single point with electric field gradients on a coarser k-mesh as a check (28 atoms, 108 k-points): 62 s on 4 vCPUs (Intel Xeon).", "r²SCAN single point (28 atoms, 192 k-points): 2.1 min on 16 vCPUs (Intel Xeon).", "Together these used 59 vCPU-minutes."]}}